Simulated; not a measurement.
{"formula": "CuSe", "space_group": "P6_3/mmc", "property": "a structure, formation energy and energy above competing phases from up to four learned potentials", "method": {"name": "a look by learned potentials, starting from the crystal as relaxed in r²SCAN", "program": "UPET 0.3.1; MACE 0.3.16; ASE 3.30", "run_in": "the learned potential PET-MAD", "as_run": ["Learned potentials relaxed the crystal again, with its symmetry kept, so the structure and all values here come from their relaxations and not from DFT's. They give no moments and no gap. This is PET-MAD's structure."], "in_general": "Up to four learned potentials, and not DFT, relax the crystal, its elements and its likeliest competing phases: PET-MAD 1.6 and PET-OMATPES, which learned r²SCAN, and PET-OMat and MACE-MPA-0, which learned PBE. The first that suits it gives the values. None has dispersion or tells magnetic orders apart. For nine in ten dense, nonmagnetic crystals, volume was within 1% of r²SCAN's, and energy above competing phases within 25 meV per atom. ASE relaxes each structure, and our own scripts compare their energies. A gas is taken as a solid, with a fixed correction to r²SCAN's gas in the potentials that learned that functional."}, "notes": ["potential | learned from | space group | volume (Å³ per atom) | formation energy (eV per atom) | height above the lowest mixture (meV per atom) | height above the formula's lowest other listed structure (meV per atom)", "Fixed settings of the potentials' relaxations of a crystal and its competing phases, unless a run says otherwise: BFGS moves the atoms and the cell together, in steps of up to 0.15 Å, until the forces are under 0.003 eV/Å or ten energies in a row lie within 0.04 meV per atom. It stops after 300 steps, or fewer in a cell of over 20 atoms, and has then settled only if its energy moved by under 2 meV per atom in the last fifth of those steps."], "values": {"volume_in_a_learned_potential_at_its_own_relaxed_structure_in_Å³_per_atom": 19.94, "formation_energy_in_a_learned_potential_at_its_own_relaxed_structures_in_eV_per_atom": -0.183, "energy_above_competing_phases_in_a_learned_potential_at_its_own_relaxed_structures_in_meV_per_atom": 28}, "structure": {"cell": {"a": 3.985, "c": 17.352}, "sites": [["Cu", "2c", "1/3", "2/3", 0.25], ["Cu", "4f", "1/3", "2/3", 0.6078], ["Se", "2d", "1/3", "2/3", 0.75], ["Se", "4e", 0, 0, 0.0693]], "relaxed_in": "r²SCAN", "starting_structure": "a calculated one from the Materials Project"}, "notes_on_the_results": {"notes": ["Learned potentials relaxed the crystal again, with its symmetry kept, so the structure and all values here come from their relaxations and not from DFT's. They give no moments and no gap. This is PET-MAD's structure.", "Relaxed CuSe: space group P6_3/mmc, 12 atoms in the primitive cell, 19.94 Å³ per atom, 5.93 g/cm³", "{\"group\": \"P6_3/mmc\", \"cell\": {\"a\": 3.987, \"c\": 17.383}, \"sites\": [[\"Cu\", \"2c\", \"1/3\", \"2/3\", 0.25], [\"Cu\", \"4f\", \"1/3\", \"2/3\", 0.6083], [\"Se\", \"2d\", \"1/3\", \"2/3\", 0.75], [\"Se\", \"4e\", 0, 0, 0.0693]]}", "Neighbours: Cu1 has 3 Se at 2.30 Å [CuSe₃ trigonal plane]. Cu2 has 4 Se (3 at 2.40 and 1 at 2.46 Å) [CuSe₄ tetrahedron]. Se1 has 5 Cu (3 at 2.30 and 2 at 2.46 Å). Se2 has 3 Cu at 2.40 Å and 1 Se at 2.41 Å. The shortest Cu–Cu distance is 3.37 Å.", "PET-MAD | r²SCAN | P6_3/mmc | 19.94 | −0.183 | 5 | 28", "PET-OMATPES | r²SCAN | P6_3/mmc | 19.82 | −0.181 | 2 | 23", "PET-OMat | PBE | P6_3/mmc | 20.40 | −0.119 | 14 | 29", "MACE-MPA-0 | PBE | P6_3/mmc | 20.58 | −0.135 | 8 | 30", "Each potential's energies are on its own scale. It relaxed the elements too, and the listed phases that were likeliest to compete: 8 compounds of other formulas and 2 other structures of this formula. In PET-MAD the energy above these competing phases is 28 meV per atom, which is the height above the lowest other listed structure.", "In each potential, the lowest mixture is 79% Cu₉Se₁₀ (from our own calculations, space group P3m1) and 21% Cu₃Se₂ (from the Materials Project, space group P-42_1m), by atoms. In each potential, the formula's lowest other listed structure is CuSe (from our own calculations, space group P-3m1).", "Relaxing the crystal took 9 steps in PET-MAD, 10 steps in PET-OMATPES (from PET-MAD's result), 13 steps in PET-OMat and 13 steps in MACE-MPA-0."]}, "run_times": {"this_calculation": ["The learned potentials MACE-MPA-0, PET-MAD, PET-OMat and PET-OMATPES, relaxation in each, 16 runs: from 18 s (12 atoms) to 3.0 min (153 atoms) on 4 vCPUs, summing to 10 min."]}}